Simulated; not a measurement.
{"compound": "Ir(hfac)(C2H4)2", "formula": "C9H9F6IrO2", "g_per_mol": 455.4, "ligands_with_charges_guessed_from_their_bond_lengths": {"hfac": "FC(F)(F)C(=O)C=C([O-])C(F)(F)F, bound by 2 O in the start", "C2H4": "C=C, bound by 2 C in the start"}, "crystal": "This packing is hypothetical. The start is the measured structure of Rh(hfac)(C2H4)2 (at 183 K, Bühl et al., 2000, doi:10.1021/om000419y; COD 4077542), with its Rh replaced by Ir. A real crystal of the compound, if there is one, may pack or join in another way, which would probably make it less volatile. As it's used here, it's in Pnma and is made of molecules, with 4 C9H9F6IrO2 in a primitive cell.", "method": "Plane-wave PAW DFT in VASP 6.6.1, at 520 eV, without spin–orbit coupling. rev-vdW-DF2 relaxed the crystal, with its cell and in its starting symmetry unless a mode at Γ proved clearly unstable, and the free molecule. r²SCAN-D4, r²SCAN+rVV10 and, in all but the dearest crystals, PBE0-D4 are single points on those structures. The compound is taken to stay this crystal and to evaporate whole: melting, other crystal forms, the loss of a ligand and decomposition weren't calculated, so a value doesn't show that it can be sublimed. Each molecule is in a cube that keeps it over 9 Å from its images, with a dipole correction. The crystal's k-mesh is 2×2×1 for its energies, in a primitive cell of 8.0×8.5×16.9 Å, and repeats over at least 10.5 Å for its relaxation. PBE0's exact exchange is cut off at 7 Å in both phases. No larger or smaller molecule was tried in the vapour. Its vibrations weren't calculated, so it has no vapour pressure, and the crystal's stability is untested.", "known_errors": ["In a check against measurements, rev-vdW-DF2 met our marks for enthalpies and temperatures, but missed our mark for changes between like compounds. They're mostly halides, carbonyls, cyclopentadienyls and β-diketonates, with no amide or alkoxide. Some vibrations, single points and gases' shapes were redone after its first scores.", "On 69 measured crystals the enthalpy's mean error was 13% in rev-vdW-DF2, 13% in r²SCAN-D4, 19% in r²SCAN+rVV10 and 11% in PBE0-D4, with biases of +8%, +3%, +17% and +3%. Part of that is the measurements', as two of one compound differ by 13% on average, in the 39 that have several. In rev-vdW-DF2 the change between 92 like pairs was off by 14 kJ/mol (81% of its mean size), with the right sign in 40 of the 53 changes of 10 kJ/mol or more.", "On 29, the kelvins at which a measured pressure is reached were off by 8%, 12%, 8% and 12%, in that order of methods, and the pressures by a mean 1.0, 1.6, 1.0 and 1.7 powers of ten. For the 16 metal-organics, hypothetical packings included, log10 of the calculated pressure over the measured one averaged +1.2, +1.9, +0.1 and +2.4, and 9 M(acac)3's entropies of sublimation were 12 to 20% too high, which r²SCAN+rVV10's high enthalpies offset.", "Hypothetical packings were off by 24% in 25 enthalpies and 15% in 6 temperatures, in rev-vdW-DF2. The worst temperature, ZrBr4's, was off by -44%.", "A second DFT program, our DFT code, repeated 44 early crystals' static energies on the same structures. It differed by a mean 1.5% in r²SCAN+rVV10, but was always lower in rev-vdW-DF2: by 4 to 7% for compounds with carbon, and by up to 18% for halides.", "In small crystals, 680 eV (six tested) or finer grids (five) moved the static energies by 0.6% at most. Another 3 Å on the least vacuum and the mesh's least repeat (eleven) moved them by up to 0.3%, or 2% in SbI3. A larger cell for the vibrations moved six crystals' entropies by up to 1.6%, and their lowest optical modes by up to 7%, but in 39 whose first cell had forces of over 0.04 eV/Å it moved the entropy by up to 6%, and in 17 of those a low mode by 10 to 58%. ", "For a random 30 early molecules of over 35 atoms, a longer search of the gas's shapes, from another seed, gained at most 0.6 kJ/mol (0.3% of the static energy). "], "spin": {"net_unpaired_electrons": "0", "about": "The lowest that was found in r²SCAN, for the molecule in its starting shape. It's held in both phases, with the crystal's molecules parallel.", "others_in_kJ_per_mol_above_it": {"2": 224}}, "sublimation": [{"change": "Ir(hfac)(C2H4)2, crystal → Ir(hfac)(C2H4)2, gas", "static_energy_kJ_per_mol": {"rev-vdW-DF2": 93.4, "r²SCAN-D4": 92.2, "r²SCAN+rVV10": 110.2, "PBE0-D4": 83.6, "range": "26.6 kJ/mol, 28% of their mean size"}, "enthalpy_at_298_K_kJ_per_mol_guessed_as_2RT_less": {"rev-vdW-DF2": 88.4, "r²SCAN-D4": 87.2, "r²SCAN+rVV10": 105.2, "PBE0-D4": 78.7, "range": "26.5 kJ/mol, 29% of their mean size"}}], "parts_of_the_first_static_energy_kJ_per_mol": {"parting_the_rigid_molecules_in_rev-vdW-DF2": 95.0, "their_relaxing_in_the_gas_in_rev-vdW-DF2": -1.7, "the_D4_term_of_r²SCAN-D4": 56.9, "the_D4_term_of_PBE0-D4": 99.8}, "in_rev-vdW-DF2": {"mean_bonds_Å": {"relaxed_crystal": {"Ir–O": 2.066, "Ir–C": 2.124}, "gas": {"Ir–O": 2.052, "Ir–C": 2.121}}, "crystal": {"density_g_per_cm3": 2.649, "short_contacts_between_molecules_Å": {"C···H": 2.76, "F···H": 2.47, "H···H": 2.3, "Ir···Ir": 4.0}, "space_group": "Pnma", "hall_symbol": "-P 2ac 2n", "cell_Å_and_degrees": [16.905, 7.974, 8.47, 90.0, 90.0, 90.0], "fractional_sites": "Ir 0.5067 0.2500 0.5077; F 0.1887 0.2500 0.4843; F 0.2526 0.1122 0.2995; F 0.4031 0.1118 0.0113; F 0.2922 0.2500 0.9761; O 0.3943 0.2500 0.4101; O 0.4617 0.2500 0.7338; C 0.3238 0.2500 0.6589; C 0.3315 0.2500 0.4945; C 0.3877 0.2500 0.7640; C 0.2554 0.2500 0.3949; C 0.3707 0.2500 0.9423; C 0.6130 0.1613 0.6111; C 0.5485 0.1615 0.2860; H 0.2644 0.2500 0.7084; H 0.5993 0.0919 0.7194; H 0.6504 0.0937 0.5273; H 0.6044 0.0933 0.2963; H 0.5013 0.0927 0.2260"}, "gas": {"Ir(hfac)(C2H4)2": {"search": "The learned potential OrbMol-v2 relaxed 24 shaken starts, with any groups turned, and no other isomer tried. DFT relaxed the shape that it has in the crystal's start, and the potential's lowest. The first ended lower, by 0.5 kJ/mol.", "ligand_atoms_at_bonding_distance": "Ir has 4 C and 2 O", "dipole_D": 1.85, "structure_Å": "Ir -0.004 -0.919 0.925; F 2.295 2.573 -2.449; F 3.335 0.680 -2.049; F 3.218 2.221 -0.487; F -3.207 0.483 -2.237; F -3.324 2.057 -0.708; F -2.275 2.440 -2.599; O 1.470 0.086 -0.090; O -1.469 0.095 -0.092; C 0.006 1.440 -1.450; C 1.237 0.994 -0.962; C -1.229 0.960 -1.005; C 2.529 1.627 -1.499; C -2.517 1.497 -1.647; C -1.502 -2.389 1.212; C -1.459 -1.537 2.341; C 1.444 -2.335 1.559; C 1.488 -1.201 2.403; H 0.009 2.206 -2.221; H -2.273 -2.240 0.449; H -1.096 -3.402 1.260; H -2.210 -0.750 2.462; H -1.020 -1.893 3.277; H 1.000 -3.268 1.921; H 2.197 -2.465 0.776; H 1.078 -1.240 3.415; H 2.263 -0.442 2.252"}}}, "run_times": ["r²SCAN single point on a molecule, to choose its spin, in VASP, 2 runs (27 atoms): 112 to 622 s each on 16 vCPUs (AMD EPYC, Intel Xeon).", "rev-vdW-DF2 relaxation of a crystal and its cell in VASP (108 atoms): 804 s on 16 vCPUs (Intel Xeon).", "single points on a crystal, up to r²SCAN+rVV10, in VASP (108 atoms): 307 s on 16 vCPUs (AMD EPYC).", "single points on a crystal, up to PBE0, in VASP (108 atoms): 2,362 s on 16 vCPUs (AMD EPYC).", "rev-vdW-DF2 single point on a molecule in its crystal's shape, in VASP (27 atoms): 103 s on 16 vCPUs (AMD EPYC).", "a search of a molecule's shapes, with the learned potential OrbMol-v2 (27 atoms): 85 s on 8 vCPUs (AMD EPYC).", "rev-vdW-DF2 relaxation of a molecule in VASP, 2 runs (27 atoms): 1,281 to 1,482 s each on 16 vCPUs (AMD EPYC).", "single points on a molecule, up to r²SCAN+rVV10, in VASP (27 atoms): 425 s on 16 vCPUs (Intel Xeon).", "single points on a molecule, up to PBE0, in VASP (27 atoms): 200 s on 16 vCPUs (AMD EPYC)."]}